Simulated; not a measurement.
{"formula": "CaY2", "space_group": "Cmcm", "property": "electric field gradients and quadrupole couplings", "method": {"name": "r²SCAN", "program": "dft", "known_error": "In our tests on 74 crystals, none a known magnet or with a U, 83 quadrupole couplings lay typically 10% from the measured ones, but small ones can be far off, and in four salts with nearly degenerate d orbitals Fe's Mössbauer splittings were mostly 1.6 to 3 times too large."}, "notes": ["The gradients are for atoms at rest. Vzz is the tensor's principal value of largest size. A coupling is the size of eQVzz/h, for the isotope's tabulated quadrupole moment Q (Stone, IAEA, INDC(NDS)-0833, 2021). A site's number counts its element's sites in the structure's order.", "The gradients are those of the magnetic state, whose order, uneven filling of the orbitals or slight distortion can give a site a gradient or an asymmetry that the structure's symmetry forbids. Where it makes a site's atoms differ, the largest is given. An NQR line leaves out the hyperfine field of that order, which would split it.", "The remaining notes are on the crystal's structure and ground state.", "r²SCAN can give a metal moments that are too large, or that the real one lacks, and can choose the wrong order."], "caution": "Some of these results are doubtful; see the notes after them.", "values": {"sites": {"Ca": {"Vzz_1e21_V_per_m2": -1.16, "asymmetry": 0.45, "Vzz_axis": "along b", "isotope": "43Ca", "quadrupole_coupling_size_MHz": 1.15, "highest_NQR_line_MHz": 0.241}, "Y1": {"Vzz_1e21_V_per_m2": -2.28, "asymmetry": 0.63}, "Y2": {"Vzz_1e21_V_per_m2": 1.85, "asymmetry": 0.91}}}, "structure": {"cell": {"a": 3.687, "b": 19.538, "c": 6.003}, "sites": [["Ca", "4c", 0, 0.057, 0.25], ["Y", "4c", 0, 0.3803, 0.25], ["Y", "4c", 0, 0.7243, 0.25]], "relaxed_in": "r²SCAN", "starting_structure": "a calculated one from the Alexandria database"}, "ground_state": {"method": "r²SCAN", "program": "dft", "energy_above_hull_meV_per_atom": 65, "magnetic_order": "ferromagnetic", "kind_of_order_is_decided_in_this_method": false}, "notes_on_the_results": {"notes": ["At Y1 and Y2, a coarser mesh of k-points may change the gradient by up to a quarter, or by 0.04 × 10²¹ V/m² where it is small.", "Where the asymmetry is near 1, Vzz's sign and axis say little.", "The remaining notes are on the crystal's structure and ground state.", "Another structure of this formula, one built by analogy in space group C2/m, lies 12 meV per atom below the crystal.", "The magnetic order is undecided, since the lowest states are too close to rank with confidence."]}, "run_times": {"this_property": ["r²SCAN single point with electric field gradients, 2 runs (6 atoms, spin-polarised): 6.8 min (1,800 k-points) and 7.8 min (972 k-points) on 16 vCPUs (Intel Xeon)."]}}